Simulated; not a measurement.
{"formula": "ZrCo4Rh", "space_group": "F-43m", "property": "orbital make-up of the electronic states", "method": {"name": "r²SCAN, with Löwdin's projections of the states", "program": "our DFT code", "known_error": "In our tests on 61 crystals, our DFT code and VASP agreed within 0.05 eV on a centre and 1 point on a share nine times in ten, but another choice of orbitals often changes a share by 10 to 60% of itself, and typically moves a centre by 0.1 eV, or by 0.3 for an early metal's d and 0.7 for a metal's p."}, "notes": ["Our DFT code projects the states on free atoms' orbitals, made orthogonal by Löwdin's method, and our own script averages over energy, so counts and shares are approximate.", "A shell's centre is the mean energy of the middle 80% of its filled states, over all its element's atoms, and its marks are the means around their 10% and 90% points. Its count includes its share of the bonds, so a formally empty shell has one too.", "Energies are from the Fermi level, and states are counted down to −12 eV, or −17 for Zr 4d. A shell may have gaps between its marks, so its centre is a mean and needn't be a level. Weight in a distant band can pull a mark far out, and the centre too.", "Densities of states are of both spins, and are converged to about 5%, except beside narrow peaks and in dips. Those at the Fermi level are averaged over about 0.1 eV, so beside a steep edge they take in its tail.", "The rest of the states lies in shells that aren't named, such as most elements' outer s, or in no orbital, as between the atoms. Most metals' empty p shells aren't projected on, so their neighbours' counts and shares take in part of that weight.", "The remaining notes are on the crystal's structure and ground state.", "r²SCAN puts the magnetic metals Cr, Fe and Co too low in energy beside many of their compounds, so one that has been made can seem unstable, most of all where that element is among its competing phases.", "r²SCAN can give a metal moments that are too large, or that the real one lacks, and can choose the wrong order."], "caution": "The crystal's structure or ground state is in some doubt; see the notes after the results.", "values": {"filled_shells": {"Zr 4d": {"electrons_per_atom": 3.2, "centre_eV": -2.79, "lower_mark_eV": -5.3, "upper_mark_eV": -0.5}, "Co 3d": {"electrons_per_atom": 7.7, "centre_eV": -2.97, "lower_mark_eV": -4.8, "upper_mark_eV": -1.0}, "Rh 4d": {"electrons_per_atom": 8.3, "centre_eV": -2.73, "lower_mark_eV": -4.7, "upper_mark_eV": -1.0}}, "states_at_the_fermi_level_per_eV_per_atom": 0.62, "mean_states_per_eV_per_atom_in_ranges_from_the_fermi_level": {"−1.5 to 0 eV": 0.87, "−0.3 to 0 eV": 0.72, "0 to 0.3 eV": 1.21, "0 to 1.5 eV": 1.03}, "shares_at_the_fermi_level_percent": {"Co 3d": 64, "Zr 4d": 17, "Rh 4d": 9, "the rest": 10}, "states_at_the_fermi_level_per_eV_per_atom_of_its_element": {"Zr 4d": 0.62, "Co 3d": 0.6, "Rh 4d": 0.33}}, "structure": {"cell": {"a": 6.768}, "sites": [["Zr", "4a", 0, 0, 0], ["Co", "16e", 0.625, 0.625, 0.625], ["Rh", "4c", 0.25, 0.25, 0.25]], "relaxed_in": "r²SCAN", "starting_structure": "a calculated one from the Alexandria database"}, "ground_state": {"method": "r²SCAN", "program": "our DFT code", "energy_above_hull_meV_per_atom": 46, "magnetic_order": "ferromagnetic"}, "notes_on_the_results": {"notes": ["Within 1.5 eV of the Fermi level the density of states, per eV and atom and averaged over about 0.1 eV, is highest (1.69) at +0.35 eV. It stays above half of that from +0.08 to +1.08 eV. Within 1.5 eV of the Fermi level it is lowest (0.45) at +1.45 eV.", "The remaining notes are on the crystal's structure and ground state.", "The ground state leaves out spin–orbit coupling, which is strong on Rh, and can change or remove the moments, and with them the order and any gap."]}, "run_times": {"this_property": ["Our DFT code, r²SCAN single point with density of states (6 atoms, 9×9×9 k-mesh, 17×17×17 k-mesh for the density of states, spin-polarised): 61 s on 4 vCPUs (AMD EPYC)."]}}